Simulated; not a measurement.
{"formula": "C22H30MnN12O8", "space_group": "P-1", "property": "refractive index and optical absorption", "method": {"name": "r²SCAN+rVV10 by independent particles, moved to HSE06's gap, without excitons, local fields, phonons or spin–orbit coupling", "program": "dft", "known_error": "We have no test on magnets, and in our tests on 54 other crystals with direct gaps over 1.2 eV, it missed the refractive index measured below the gap by 3% on average."}, "notes": ["In a magnet one shift for all transitions is crude, and those within an ion's own shell, which colour many such crystals, are missing.", "The onsets share the error of HSE06's gap. In our tests on eight chalcogenides of divalent manganese, HSE06 missed the measured gap by 0.3 eV on average, and was about 1 eV too narrow in the one oxide.", "The remaining notes are on the crystal's structure and ground state.", "Without a U, the gap in r²SCAN+rVV10 of a compound with moments on an open d shell can be several times too narrow.", "r²SCAN+rVV10 can choose the wrong magnetic order, or give one to a crystal that really has none."], "caution": "The crystal's structure or ground state is in some doubt; see the notes after the results.", "structure": {"cell": {"a": 8.341, "b": 8.873, "c": 9.618, "alpha": 83.92, "beta": 85.41, "gamma": 68.37}, "sites": [["Mn", "1a", 0, 0, 0], ["C", "2i", 0.0587, 0.3573, 0.6355], ["C", "2i", 0.1435, 0.628, 0.9563], ["C", "2i", 0.1903, 0.1997, 0.4332], ["C", "2i", 0.2304, 0.4618, 0.9793], ["C", "2i", 0.287, 0.6805, 0.1287], ["C", "2i", 0.3352, 0.735, 0.4911], ["C", "2i", 0.3508, 0.4049, 0.0824], ["C", "2i", 0.3573, 0.3133, 0.5702], ["C", "2i", 0.3485, 0.1294, 0.3549], ["C", "2i", 0.3797, 0.5161, 0.1587], ["C", "2i", 0.5027, 0.8478, 0.6157], ["O", "2i", 0.031, 0.9898, 0.7709], ["O", "2i", 0.0514, 0.1872, 0.414], ["O", "2i", 0.2162, 0.0774, 0.0069], ["O", "2i", 0.3555, 0.3937, 0.666], ["N", "2i", 0.1701, 0.7362, 0.0297], ["N", "2i", 0.207, 0.2888, 0.5393], ["N", "2i", 0.3747, 0.9287, 0.7029], ["N", "2i", 0.3894, 0.0328, 0.2474], ["N", "2i", 0.4457, 1, 0.7851], ["N", "2i", 0.4965, 0.7555, 0.5135], ["H", "2i", 0.0137, 0.0681, 0.2879], ["H", "2i", 0.0539, 0.6487, 0.4094], ["H", "2i", 0.0425, 0.4821, 0.6501], ["H", "2i", 0.0485, 0.6778, 0.8766], ["H", "2i", 0.0796, 0.2856, 0.7365], ["H", "2i", 0.1532, 0.9647, 0.738], ["H", "2i", 0.2067, 0.379, 0.9162], ["H", "2i", 0.2422, 0.8476, 0.4443], ["H", "2i", 0.2749, 0.053, 0.0964], ["H", "2i", 0.308, 0.0569, 0.9313], ["H", "2i", 0.3073, 0.7717, 0.1845], ["H", "2i", 0.2814, 0.7011, 0.591], ["H", "2i", 0.3635, 0.6387, 0.4218], ["H", "2i", 0.4243, 0.2759, 0.0997], ["H", "2i", 0.4768, 0.4788, 0.2365]], "relaxed_in": "r²SCAN+rVV10", "starting_structure": "a measured one from the Crystallography Open Database"}, "values": {"refractive_index_at_long_wavelengths": 1.68, "electronic_permittivity": 2.83, "refractive_index_at_589_nm": 1.71, "refractive_index_at_589_nm_by_polarisation": {"at 45° from b": 1.56, "at 33° from a": 1.75, "at 40° from c": 1.82}, "birefringence_at_long_wavelengths": 0.242, "birefringence_at_589_nm": 0.258, "abbe_number": 35, "onset_of_direct_absorption_at_1_per_μm_eV": 3.97, "onset_above_band_gap_eV": 0.41, "onset_of_direct_absorption_at_10_per_μm_eV": 5.36, "direct_absorption_at_589_nm_per_μm": 0, "efficiency_of_an_ideal_solar_cell_0.5_μm_thick_by_direct_absorption_percent": 0.2}, "ground_state": {"method": "r²SCAN+rVV10", "program": "dft", "energy_above_hull_meV_per_atom": 190, "magnetic_order": "ferromagnetic", "kind_of_order_is_decided_in_this_method": false}, "notes_on_the_results": {"notes": ["Every transition is moved up by 1.71 eV, which makes the least direct gap 3.56 eV, as in HSE06. That is also its band gap.", "The transition across r²SCAN+rVV10's least direct gap, at Γ, is forbidden or nearly so: its Kane energy 2|p|²/m is under 0.01 eV. The first transition at that point whose mean Kane energy is 1 eV or more lies 1.88 eV higher.", "Direct absorption that is under 1 per μm, but can still matter in a thick piece, begins at the least direct gap of 3.56 eV.", "Some polarisation reaches 1 per μm at 3.95 eV, and each has done so by 5.33 eV. But they don't all reach it at once until 5.55 eV.", "Up to 11 eV, the mean ε₂, smoothed by 0.1 eV, has peaks of 2.0 at 5.5 eV, 4.7 at 7.0 eV, 2.0 at 8.0 eV and 1.0 at 9.6 eV.", "The remaining notes are on the crystal's structure and ground state.", "Its volume ends 8% smaller and its cell's c ends 6% shorter than in the measured structure from which it began. The calculation leaves out thermal and zero-point expansion.", "The magnetic order is undecided, since the lowest states are too close to rank with confidence. The spins lie 8.3 Å or more apart and hardly couple, so they would be paramagnetic at all but the lowest temperatures."]}, "run_times": {"this_property": ["HSE06 single point with band energies (73 atoms, 18 k-points, bands at 7 k-points, spin-polarised): 1.8 min on 32 vCPUs (Intel Xeon).", "r²SCAN+rVV10 single point with independent-particle optics (73 atoms, 64 k-points, 294 bands, k·p interpolation between the k-points, spin-polarised): 4.2 min on 16 vCPUs (Intel Xeon).", "r²SCAN+rVV10 single point with independent-particle optics (73 atoms, 64 k-points, 1 k-point for the optics, 98 empty bands, spin-polarised): 1.9 min on 16 vCPUs (AMD EPYC).", "Together these used 2.6 vCPU-hours."]}}